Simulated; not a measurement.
{"formula": "C15H14N4O6", "space_group": "P-1", "property": "refractive index and optical absorption", "method": {"name": "r²SCAN+rVV10 by independent particles, moved to HSE06's gap, without excitons, local fields, phonons or spin–orbit coupling", "program": "dft", "known_error": "In our tests on three crystals of molecules or rare-gas atoms the refractive index was 6 to 9% too high, partly because their relaxed cells are denser than the measured ones."}, "notes": ["Local fields, which are strong in a molecule or a molecular ion, would lower the index most along its bonds, and can halve the birefringence, though they hardly changed a carbonate's.", "The onsets rest on HSE06's gap, which is too narrow in such crystals, and leave out excitons, which lower a real edge and so take back much of that error, or reverse it. In our two tests, that gap lay 0.3 and 0.4 eV above the measured edge of absorption.", "Coordinates of k are in the reciprocal axes of the conventional cell."], "caution": "The crystal's structure or ground state is in some doubt; see the notes after the results.", "values": {"refractive_index_at_long_wavelengths": 2.03, "electronic_permittivity": 4.12, "refractive_index_at_589_nm": 2.52, "refractive_index_at_589_nm_by_polarisation": {"at 37° from b": 1.61, "at 11° from a": 2.48, "at 33° from c": 3.22}, "birefringence_at_long_wavelengths": 0.911, "birefringence_at_589_nm": 1.608, "abbe_number": null, "onset_of_direct_absorption_at_1_per_μm_eV": 2.24, "onset_above_band_gap_eV": 0.05, "onset_of_direct_absorption_at_10_per_μm_eV": 2.26, "direct_absorption_at_589_nm_per_μm": 0, "efficiency_of_an_ideal_solar_cell_0.5_μm_thick_by_direct_absorption_percent": 16.4}, "structure": {"cell": {"a": 7.928, "b": 7.912, "c": 12.942, "alpha": 91.5, "beta": 88.73, "gamma": 61.79}, "sites": [["C", "2i", 0.0168, 0.521, 0.3222], ["C", "2i", 0.0395, 0.6028, 0.2321], ["C", "2i", 0.0959, 0.7591, 0.0518], ["C", "2i", 0.1658, 0.4366, 0.3882], ["C", "2i", 0.2103, 0.6065, 0.2097], ["C", "2i", 0.1975, 1.0232, 0.2842], ["C", "2i", 0.2116, 0.1041, 0.1926], ["C", "2i", 0.3422, 0.4318, 0.3654], ["C", "2i", 0.3646, 0.5202, 0.2767], ["C", "2i", 0.3578, 0.9328, 0.3487], ["C", "2i", 0.3826, 0.0966, 0.1634], ["C", "2i", 0.3839, 0.4873, 0.8371], ["C", "2i", 0.456, 0.9929, 0.776], ["C", "2i", 0.4687, 0.0724, 0.6858], ["C", "2i", 0.5054, 0.3287, 0.4288], ["H", "2i", 0.0418, 0.1298, 0.9154], ["H", "2i", 0.0772, 0.3341, 0.8201], ["H", "2i", 0.0786, 0.6396, 0.0195], ["H", "2i", 0.1187, 0.4774, 0.6607], ["H", "2i", 0.0881, 0.1721, 0.1456], ["H", "2i", 0.1487, 0.8188, -0.0076], ["H", "2i", 0.1519, 0.3683, 0.4569], ["H", "2i", 0.2312, 0.5457, 0.8252], ["H", "2i", 0.2216, 0.8665, 0.4637], ["H", "2i", 0.3244, 0.9928, 0.7993], ["H", "2i", 0.3466, 0.1381, 0.6375], ["H", "2i", 0.4409, 0.3469, 0.8701], ["H", "2i", 0.358, 0.6799, 0.5956], ["H", "2i", 0.4075, 0.5848, 0.8884], ["O", "2i", -0.0108, 0.9823, 0.3946], ["O", "2i", 0.1128, 0.8937, 0.7533], ["O", "2i", 0.248, 0.2806, 0.0235], ["O", "2i", 0.2386, 0.6936, 0.1275], ["O", "2i", 0.4452, 0.841, 0.9602], ["O", "2i", 0.4682, 0.4749, 0.7355], ["N", "2i", 0.0152, 1.0374, 0.3094], ["N", "2i", 0.3503, 0.853, 0.4381], ["N", "2i", 0.3953, 0.1842, 0.0697], ["N", "2i", 0.4883, 0.2453, 0.5097]], "relaxed_in": "r²SCAN+rVV10", "starting_structure": "a measured one from the Crystallography Open Database"}, "ground_state": {"method": "r²SCAN+rVV10", "program": "dft", "energy_above_hull_meV_per_atom": 439, "magnetic_order": "none"}, "notes_on_the_results": {"notes": ["Every transition is moved up by 0.68 eV, which makes the least direct gap 2.24 eV, as in HSE06. The band gap in HSE06 is 2.19 eV, and without phonons nothing is absorbed between the two.", "The transition across r²SCAN+rVV10's least direct gap, at the zone-boundary point k = (0, 0, 0.5), is weak: its Kane energy 2|p|²/m is 0.18 eV, as a mean over polarisations. The first transition at that point whose mean Kane energy is 1 eV or more lies 0.68 eV higher. But absorption is strong just above that gap, so the transition across the least direct gap doesn't describe the edge.", "The polarisations' onsets lie close together: their spread, from where one reaches 1 per μm to where all do, is 0.03 eV.", "Up to 9 eV, the mean ε₂, smoothed by 0.1 eV, has 6 peaks, of which the lowest in energy and the most prominent are 6.3 at 2.6 eV, 2.9 at 3.8 eV, 4.2 at 5.2 eV and 1.8 at 6.5 eV.", "The mean index rises by 0.4490 from 656 to 486 nm, for an Abbe number of 3.4, which doesn't count, since the crystal absorbs at or near those wavelengths.", "Sunlight (AM1.5G) offers 10.7 mA/cm² above the band gap of 2.19 eV, of which a film 500 nm thick on a mirror, with no reflection at its front, absorbs 9.4. With only the radiative loss of a perfect absorber with that gap, a film's efficiency would be 16.4%.", "The remaining notes are on the crystal's structure and ground state.", "The crystal's relaxation moved far from the starting structure.", "Its volume ends 8% smaller and its cell's c ends 7% shorter than in the measured structure from which it began. The calculation leaves out thermal and zero-point expansion.", "In our tests on crystals of molecules, so narrow a gap in r²SCAN+rVV10 was typically 25 to 40% narrower than HSE06's, which may itself be too narrow."]}, "run_times": {"this_property": ["HSE06 single point with band energies (78 atoms, 12 k-points, bands at 6 k-points): 52 s on 32 vCPUs (Intel Xeon).", "r²SCAN+rVV10 single point with independent-particle optics (78 atoms, 32 k-points, 16-point k-mesh for the optics, 309 bands, k·p interpolation between the k-points): 1.9 min on 16 vCPUs (Intel Xeon).", "r²SCAN+rVV10 single point with independent-particle optics (78 atoms, 32 k-points, 1 k-point for the optics, 99 empty bands): 88 s on 16 vCPUs (Intel Xeon).", "Together these used 81 vCPU-minutes."]}}